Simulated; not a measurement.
{"formula": "Fe2RuGa", "space_group": "F-43m", "property": "plasma frequency and Fermi velocity", "method": {"name": "r²SCAN", "program": "Our DFT code and BoltzTraP2 26.3.1", "known_error": "In our tests on 28 metals, its plasma frequencies missed the measured ones by 13% in the median and were mostly too high, most of all in the magnets Fe and FeSn, at 1.7 and 2.6 times the measured."}, "notes": ["BoltzTraP2 interpolated the bands from 145 irreducible k-points. The sums over the Fermi surface are at 300 K, without spin–orbit coupling. The plasma frequency is Drude's, unscreened. All electrons are taken to have one mean free path λ, which isn't calculated. Correlations that make electrons heavier are left out.", "These are the figures of the magnetic order that is given, and can change much with that order.", "The remaining notes are on the crystal's structure and ground state.", "r²SCAN puts the magnetic metals Cr, Fe and Co too low in energy beside many of their compounds, so one that has been made can seem unstable, most of all where that element is among its competing phases.", "r²SCAN can give a metal moments that are too large, or that the real one lacks, and can choose the wrong order."], "structure": {"cell": {"a": 5.893}, "sites": [["Fe", "4a", 0, 0, 0], ["Fe", "4c", 0.25, 0.25, 0.25], ["Ru", "4b", 0.5, 0.5, 0.5], ["Ga", "4d", 0.75, 0.75, 0.75]], "relaxed_in": "r²SCAN", "starting_structure": "a calculated one from the Open Quantum Materials Database"}, "values": {"plasma_frequency_eV": 4.67, "rms_fermi_velocity_1e5_m_per_s": 4.38, "resistivity_times_mean_free_path_1e-16_ohm_m2": 11.4, "spin_polarisation_of_current_percent": 36}, "ground_state": {"method": "r²SCAN", "program": "our DFT code", "energy_above_hull_meV_per_atom": 43, "magnetic_order": "ferromagnetic"}, "repeats": [{"of": "a sum over the Fermi surface", "report": ["Fermi surface at 300 K, on the structure that our DFT code relaxed, by BoltzTraP2 on VASP's bands in r²SCAN without spin–orbit coupling.", "The plasma frequency is 4.67 eV in all directions. The root-mean-square velocity is 4.37 × 10⁵ m/s.", "With one mean free path for all electrons, the resistivity times that path is 11.4 × 10⁻¹⁶ Ω m² in all directions.", "The mean plasma frequency is 3.85 eV for the majority spin and 2.65 eV for the minority spin, which add in squares. In this sum the two have 0.13 and 0.43 states per eV and atom, with root-mean-square velocities of 7.49 and 2.83 × 10⁵ m/s. With one relaxation time, the current's spin polarisation is 36%, in favour of the majority spin.", "Each run chooses its own uniform k-mesh, which here has 4,096 points, so part of any difference from another run may be the mesh's."], "run_times": {"this_calculation": ["BoltzTraP2, band interpolation and Boltzmann transport, 2 runs (4 atoms, 7 bands): 12 s (56 irreducible k-points) and 13 s (145 irreducible k-points) on 4 vCPUs (AMD EPYC)."]}}], "notes_on_the_results": {"notes": ["The mean plasma frequency is 3.85 eV for the majority spin and 2.65 eV for the minority spin, which add in squares. In these sums the two spins have 0.13 and 0.43 states per eV and atom, with root-mean-square velocities of 7.52 and 2.84 × 10⁵ m/s. With one relaxation time, the current's spin polarisation is 36%, in favour of the majority spin."]}, "run_times": {"this_property": ["Our DFT code, r²SCAN single point with band energies, 3 runs (4 atoms, 16×16×16 k-mesh, spin-polarised): from 23 s (bands at 56 k-points) to 41 s (bands at 320 k-points) on 4 vCPUs (AMD EPYC), summing to 88 s.", "BoltzTraP2, band interpolation and Boltzmann transport, 2 runs (4 atoms, 7 bands): 13 s (56 irreducible k-points) and 16 s (145 irreducible k-points) on 4 vCPUs (AMD EPYC).", "Together these used 7.8 vCPU-minutes."]}}